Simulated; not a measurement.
{"property": "migration barrier of a dopant or an impurity", "host": "TiC", "host_structure": "rock-salt", "guest": "In", "defect": "In on a site of Ti, paired with a vacancy of Ti", "definition": "The highest point of the lowest path that was found on which the guest can travel without end in at least one direction, counted from the defect's lowest form (a form is a relaxed local minimum). As for diffusion in equilibrium, the path needn't pass through that form, though a guest that starts there has to get out of it first. In r²SCAN that form isn't the plain pair here, but the same atoms rearranged: In on a site of Ti, with a site of C empty 2.2 Å from its own, and a host atom on another element's site. Only paths on which the vacancy stays within 4.4 Å of the guest's site count, so the path has any way that the vacancy needs round the guest as well as their exchange. At most one host atom may be on a site of another element, and it has to stay near the guest. It leaves out the energy to form the vacancy.", "method": "Plane-wave PAW DFT in our DFT code, on the host's r²SCAN lattice, with the supercell fixed and all atoms free. Forms were relaxed from many starts and joined by climbing-image elastic bands, in r²SCAN at 420 eV, in 128 sites with 2×2×2 k-points. In all it took 61 relaxations and 75 bands in r²SCAN. r²SCAN's barrier is from single points on the deciding structures, at 520 eV with 4×4×4 k-points. It has no spin polarisation. There is no zero-point, thermal, spin–orbit or added dispersion term.", "known_errors": "r²SCAN missed 10 measured activation energies of solutes in Cu and Al by 0.23 eV on average (at worst 0.56 too low). No other host was checked. The search can miss a lower form or path. A second one, with other random starts and twice the effort, moved 3 of 97 barriers by over 0.1 eV. VASP, on the same structures, came within 0.02 eV of 18 r²SCAN barriers of closed-shell defects in hosts with a gap, on average, and 0.11 at worst.", "doubts": ["The C atoms round a vacancy of Ti can bond to each other in many ways, of which a search meets only some. A missed form would make this barrier too low, and a missed path too high. Going by like guests in r²SCAN, those errors could reach about 1 and 2 eV.", "Some of these results are doubtful; see the notes after them."], "migration_barrier_eV": {"r2SCAN": 5.81}, "r2SCAN_barrier_is_for_travel": "in all three dimensions", "highest_hop_in_which_the_guest_moves": {"top_over_the_lowest_form_eV": {"r2SCAN": 5.63}, "top_over_its_own_lower_end_in_r2SCAN_as_relaxed_eV": 3.88}, "directions": {"about": "These are r²SCAN's as relaxed, and those by extent count from form A. Directions and planes are in the conventional cell, and stand for their equivalents, which together may span more dimensions than one path does. All but the lowest had a lighter search, and so are upper bounds.", "r2SCAN_barriers_by_extent_of_travel_eV": {"in all three dimensions": 5.84}}, "path": {"about": "Structures and energies here are r²SCAN's as relaxed, before the final single points, and energies count from form A. A letter stands for all of a form's copies by symmetry, and a hop may be taken either way. Up to five of the lowest forms are listed, with those on the path. Other atoms than those named may lie well off their sites. In this host, C atoms can leave their sites and bond to each other inside the vacancy of Ti, which a form's words don't show, so one that reads as the plain pair may not be.", "forms": {"A": {"r2SCAN_energy_eV": 0.0, "is": "In on a site of Ti, with a site of C empty 2.2 Å from its own, and a host atom on another element's site. Nearest to the guest are 4 C at 2.25 to 2.35 Å."}, "B": {"r2SCAN_energy_eV": 0.7, "is": "In on a site of Ti, with a site of C empty 2.2 Å from its own, and a host atom on another element's site. Nearest to the guest are 4 C at 2.25 to 2.35 Å and 1 C at 2.56 Å."}, "C": {"r2SCAN_energy_eV": 1.32, "is": "In on a site of Ti, with a site of C empty 2.2 Å from its own, and a host atom on another element's site. Nearest to the guest are 5 C at 2.27 to 2.36 Å."}, "D": {"r2SCAN_energy_eV": 1.33, "is": "In on a site of Ti, with a site of C empty 2.2 Å from its own, and a host atom on another element's site. Nearest to the guest are 5 C at 2.26 to 2.33 Å."}, "E": {"r2SCAN_energy_eV": 1.5, "is": "In on a site of Ti, with a site of C empty 2.2 Å from its own, and a host atom on another element's site. Nearest to the guest are 5 C at 2.28 to 2.36 Å."}, "F": {"r2SCAN_energy_eV": 1.83, "is": "In on a site of Ti, with a site of C empty 2.2 Å from its own, and a host atom on another element's site. Nearest to the guest are 5 C at 2.25 to 2.31 Å."}, "G": {"r2SCAN_energy_eV": 2.05, "is": "In on a site of Ti, with a site of C empty 2.2 Å from its own, and a host atom on another element's site. Nearest to the guest are 5 C at 2.25 to 2.40 Å."}, "H": {"r2SCAN_energy_eV": 5.26, "is": "In on a site of Ti, with a site of Ti empty 4.3 Å from its own. Nearest to the guest are 6 C at 2.16 to 2.33 Å."}, "I": {"r2SCAN_energy_eV": 5.45, "is": "In on a site of Ti, with a site of Ti empty 4.3 Å from its own. Nearest to the guest are 5 C at 2.27 to 2.35 Å."}}, "hops": [{"hop": 1, "between": ["A", "B"], "largest_moves": "C by 1.6 Å and C by 1.3 Å", "r2SCAN_energies_along_it_eV": [0.0, 0.79, 1.36, 2.17, 2.2, 2.64, 1.72, 0.83, 0.7]}, {"hop": 2, "between": ["C", "B"], "largest_moves": "C by 1.8 Å", "r2SCAN_energies_along_it_eV": [1.32, 1.85, 1.89, 2.19, 2.63, 1.93, 1.28, 0.66]}, {"hop": 3, "between": ["I", "C"], "largest_moves": "Ti by 2.4 Å", "r2SCAN_energies_along_it_eV": [5.45, 5.58, 5.75, 5.32, 3.76, 1.91, 1.32]}, {"hop": 4, "between": ["H", "I"], "largest_moves": "C by 1.8 Å", "r2SCAN_energies_along_it_eV": [5.26, 5.45, 5.71, 5.79, 5.84, 5.63, 5.45], "is_the_highest": true}, {"hop": 5, "between": ["D", "C"], "largest_moves": "C by 1.6 Å", "r2SCAN_energies_along_it_eV": [1.33, 1.62, 2.26, 1.93, 1.46, 1.32]}, {"hop": 6, "between": ["D", "G"], "largest_moves": "C by 1.9 Å", "r2SCAN_energies_along_it_eV": [1.33, 2.07, 2.5, 3.08, 2.62, 2.19, 2.05]}, {"hop": 7, "between": ["G", "F"], "largest_moves": "C by 1.6 Å", "r2SCAN_energies_along_it_eV": [2.05, 2.23, 3.64, 4.25, 3.36, 2.05, 1.87]}, {"hop": 8, "between": ["F", "F"], "largest_moves": "In by 3.0 Å and C by 2.3 Å", "r2SCAN_energies_along_it_eV": [1.87, 3.0, 4.74, 5.06, 5.44, 5.7, 5.41, 5.02, 4.6, 3.05, 1.83]}], "a_sequence_of_hops_that_repeats": [1, 2, 3, 4, 4, 3, 5, 6, 7, 8, 7, 6, 5, 2, 1], "at_the_highest_saddle": "Nearest to the guest are 5 C at 2.26 to 2.35 Å."}, "r2SCAN_as_relaxed_by_sites_in_the_supercell_eV": {"128": 5.84}, "structures": {"about": "The cells are the host's r²SCAN ones. The atoms are those within 4.5 Å of the guest, in Å from it, as r²SCAN relaxed them. The saddle needn't lie beside the lowest form.", "space_group": "Fm-3m (225)", "conventional_cell_ang": [[4.328, 0.0, 0.0], [0.0, 4.328, 0.0], [0.0, 0.0, 4.328]], "supercell_ang": [[0.0, 8.655, 8.655], [8.655, 0.0, 8.655], [8.655, 8.655, 0.0]], "lowest_form": ["In 0.00 0.00 0.00", "C -0.08 -0.07 2.25", "C -0.08 -0.08 -2.25", "C -0.09 -2.34 0.00", "C -2.34 -0.09 0.00", "Ti -0.12 2.03 2.28", "Ti 2.03 -0.12 -2.29", "Ti 2.05 -0.13 2.28", "Ti -0.14 2.06 -2.28", "Ti -0.11 -2.28 2.16", "Ti 2.03 -2.41 0.00", "Ti -2.28 -0.11 -2.16", "Ti -2.41 2.03 0.00", "Ti -2.29 -0.10 2.16", "Ti -0.11 -2.29 -2.17", "Ti -2.26 -2.26 0.00", "C 1.97 2.71 -0.58", "C 2.71 2.01 0.57", "C 2.10 2.00 1.90", "C 1.99 2.10 -1.91", "C 2.04 -2.26 2.14", "C 2.04 -2.26 -2.15", "C -2.26 2.04 2.15", "C -2.26 2.04 -2.14", "C -2.27 -2.26 2.15", "C -2.27 -2.27 -2.16", "Ti -0.15 4.30 -0.02", "Ti 4.30 -0.15 0.02", "Ti -0.13 -0.12 4.35", "Ti -0.12 -0.12 -4.36", "Ti -0.13 -4.47 0.00", "Ti -4.47 -0.13 0.00"], "highest_saddle": ["In 0.00 0.00 0.00", "C -2.26 0.00 -0.11", "C 0.03 -2.27 -0.10", "C 0.03 2.28 -0.14", "C 2.31 0.11 0.01", "C 0.03 0.00 -2.35", "Ti -2.15 -2.18 -0.12", "Ti -2.17 2.17 -0.12", "Ti -2.29 -0.01 2.05", "Ti -0.01 2.32 2.02", "C 2.78 0.95 1.03", "Ti 0.00 -2.37 2.04", "Ti 2.18 -2.23 -0.11", "Ti -2.15 0.00 -2.27", "Ti 0.03 -2.16 -2.28", "Ti 0.00 2.17 -2.30", "Ti 2.18 0.01 -2.31", "Ti 2.06 -0.25 2.41", "Ti 2.15 2.38 -0.30", "C 2.17 1.94 1.92", "C -2.11 2.14 2.02", "C -2.13 -2.15 2.03", "C 2.16 -2.24 2.06", "C -2.13 -2.16 -2.28", "C 2.18 -2.15 -2.26", "C -2.15 2.16 -2.29", "C 2.17 2.18 -2.33", "Ti -4.34 0.00 -0.14", "Ti 0.01 -4.38 -0.16", "Ti -0.01 4.39 -0.16", "Ti 4.45 -0.01 -0.19", "Ti 0.01 -0.01 -4.46"]}, "notes_on_the_results": {"doubts": ["The search reached its limit of time before it had tried every likely hop, so a lower path is likelier than usual."]}, "warnings_in_any_run_including_those_set_aside": {"cutoff_below_recommended": "The cutoff of 420 eV is below the recommended 500 eV.", "neb_end_point": "The first end point is at least 0.488 eV higher than another geometry on the same side of the energy maximum, so the barrier from this end point is underestimated.", "neb_electronic_states": "The barrier may be based on energies from two different electronic states."}, "run_times": ["a stretch of the search, which is many r²SCAN relaxations and elastic bands, in our DFT code, 12 runs (127 atoms): 487 to 7,588 s each on 16 vCPUs (AMD EPYC).", "r²SCAN single point, at the higher cutoff and on the finer mesh, in our DFT code, 4 runs (127 atoms): 313 to 345 s each on 16 vCPUs (AMD EPYC)."]}